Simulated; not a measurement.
{"property": "core-level binding energies and their shifts (XPS)", "surface": "hydroxylated monoclinic HfO₂(-111), with 2.3 terminal OH and 2.3 bridging OH per nm²", "species": "What this step leaves on the surface.", "step": "First ligand exchange, on hydroxylated monoclinic HfO₂(-111), with 2.3 terminal OH and 2.3 bridging OH per nm²: MoOCl₄ binds at O–H and loses Cl as HCl", "equation": "O–H* + MoOCl₄ → O–MoOCl₃* + HCl", "notation": "A star marks what is bound to the surface.", "molecules": ["MoOCl₄, tetrachlorooxomolybdenum", "HCl, hydrogen chloride"], "structure_from": "r²SCAN+rVV10 in our DFT code relaxed it, after a search with a learned potential. Nothing here shows that the step occurs, and the product may have lower forms.", "series": ["Core levels after a step on several surfaces: MoOCl₄ binds at X–H and loses Cl as HCl, changing the surface", "Core levels after a step on hydroxylated monoclinic HfO₂(-111), with 2.3 terminal OH and 2.3 bridging OH per nm²: MOCl₄ binds at O–H and loses Cl as HCl, changing the central atom M", "Core levels after a step on hydroxylated monoclinic HfO₂(-111), with 2.3 terminal OH and 2.3 bridging OH per nm²: a precursor of Mo binds at O–H and loses Cl as HCl, changing the rest of the precursor"], "slab": "The slab was cut from the bulk crystal, with 3 trilayers, of which the lowest is held. Water was split on it, at places that were sought with the learned potential PET-MAD and ranked in r²SCAN+rVV10. Its back has the same ending, which is held too. Here its cell has 79 O, 36 Hf, 11 H, Mo and 3 Cl in all, on 1.31 nm², which makes 0.76 of the added species per nm². A terminal OH can lean over to bridge two Hf at almost no change of energy, so an adsorbate can move it. On the like face of ZrO₂ every OH is bridging.", "definition": "A binding energy is the energy that takes one electron out of that atom's core shell, with the other electrons relaxed and the nuclei held, as in the main line of an X-ray photoelectron spectrum (XPS). It counts from the clean face's vacuum level, with the substrate's own lines held where they are on the clean face, as spectra are aligned in practice. A measured spectrum counts from the sample's Fermi level, and so lies several eV lower, so it's the distances between the lines here, the substrate's included, that compare with one. A shift is this line less the other, so that a positive one is a higher binding energy. Its initial-state part is the change in the depth of the shell's Kohn–Sham level without a hole, and its final-state part is the rest, which is negative where the hole is better screened. Satellites, multiplets and vibrations are left out.", "method": "Plane-wave PAW DFT in VASP 6.6.1, in r²SCAN, HSE06 and PBEsol, all on that one structure, with a cutoff of 450 eV, real-space projectors, Gaussian smearing of 0.05 eV, the Γ point, and the Coulomb kernel cut off across the vacuum. The PAW files are O, Hf_sv_GW, H, Mo_sv and Cl_GW. Each energy is the difference of two self-consistent total energies, with and without the hole (ΔSCF). The hole is spherical and has no spin, and the rest of the core is frozen. The runs have no spin. The electron leaves the slab. Our own classical correction turns the thin slab, with a hole in every cell, into a thick solid with one hole. It treats the hole as a charge in a layered dielectric (after Komsa and Pasquarello, Phys. Rev. Lett. 110, 095505, 2013), whose permittivity is the slab's own answer to a field in r²SCAN. With a hole the bands' fillings are held, with few or no empty bands, so VASP's warnings of too few bands and of their order are expected. The energy is minimised until a step gains under 3 meV, or for at most 16 steps (twice, if those still gain over 30), in PBEsol from the ground state's orbitals, and then in each other functional from the last one's. That aims at the state which grows out of the ground state, though where the hole pulls an empty level down, electrons can drift into it. Charges are Bader's, from critic2, and count the hole's own. They're only a rough guide to a shift, since a hole makes its atom's basin swell, and the border between two atoms of one element moves easily. So a species' gain of Bader electrons overstates what the hole draws from the slab, most of all where its atom is bonded to the surface. A bond here is a distance within about 0.4 Å of the sum of two covalent radii.", "scale": "", "known_errors": "Our lab check was on OH, water and small molecules on oxides, half of them on TiO₂. r²SCAN missed 14 measured shifts between two lines of one element in one sample by 0.30 eV on average, or 11% of their mean size (HSE06 by 0.31 eV and PBEsol by 0.29 eV), and by 1.1 at most, and had the right sign in 14 of the 14 of 0.2 eV or more. It missed 4 distances between lines of unlike elements by 0.34 eV on average, or 0.16% (HSE06 by 0.26 eV and PBEsol by 0.53 eV), and by 0.5 at most. That met our own marks. It had no case like this one, with such a species on this sort of substrate, so these values' errors may be larger. A transition metal's own line in a compound is less sure: r²SCAN missed 6 measured shifts of Ti, Cr, Fe and Co between gases by 0.45 eV on average, or 18% (HSE06 by 0.30 eV). The scale of Mo and Hf is set in a metallic crystal, and carries over to other materials less well. On such scales r²SCAN's binding energies of gases were off from measurements by -0.1 to +0.1 eV for Sn, -1.2 to -0.3 eV for Ti, -1.1 to -0.3 eV for Cr, +0.3 to +0.4 eV for Fe and +0.2 to +0.9 eV for Co (at most 0.3%), and no other element was tested. A distance between such a line and another element's has that error too, and shifts between like compounds should be surer. On the molecules by which we chose the PAW files, r²SCAN's shifts differed on average from those of all-electron PySCF, whose whole core relaxes, by 0.17 eV for Mo (3%; 4 molecules; 0.04 eV in the final-state part alone), 0.09 eV for Cl (3%; 7 molecules; 0.03 eV in the final-state part alone), 0.03 eV for O (2%; 8 molecules; 0.05 eV in the final-state part alone) and 0.04 eV for Hf (2%; 3 molecules; 0.25 eV in the final-state part alone). In tests on a few insulators and semiconductors, a line moved by 0.03 eV on average and 0.16 at most with the holes twice as far apart, at the same coverage (21 holes, in PBEsol); by 0.03 eV on average and 0.10 at most with a thicker slab (9 holes, in PBEsol); by 0.01 eV on average and 0.08 at most with a finer k-mesh (15 holes, in PBEsol); by 0.03 eV on average and 0.13 at most with a cutoff of 600 eV and exact projectors (9 holes, in r²SCAN). Between our thin slabs of one compound, the distance of the substrate's own lines from each other varies by up to about 0.4 eV (0.7 in SrTiO₃). No shift of a surface species from a free molecule was checked against measurements, and such a one also has the error of the face's vacuum level. The lines are for this coverage, and include the field of the species in the other cells. In three PBEsol tests outside metals, a quarter of the coverage moved a line by 0.14 to 0.37 eV, or 14 to 27% of the species' change to the vacuum level. A line also depends on its structure: bonds 0.02 Å shorter moved one molecule's Hf 4f by 0.22 eV.", "doubts_on_the_structure": ["Each line's atom is described by its bonds in the structure that was used."], "substrate": {"about": "Its own lines are of a hole on one atom near the clean slab's middle, which is only 5 Å under its outermost atoms, moved by their initial-state shifts to the mean of that element's atoms there.", "binding_energy_eV": {"Hf 4f7/2": {"r²SCAN": 21.33, "HSE06": 21.31, "PBEsol": 20.97}, "O 1s": {"r²SCAN": 535.2, "HSE06": 535.2, "PBEsol": 535.35}}, "standard_deviation_of_those_atoms'_levels_in_r²SCAN_eV": {"Hf": 0.05, "O": 0.21}, "electronic_permittivity_in_the_slab's_middle_in_r²SCAN": 4.5, "change_of_the_vacuum_level_from_the_clean_face's_in_r²SCAN_eV": 0.67}, "lines": [{"line": "Mo 3d5/2", "atom": "Mo1", "which_is": "Mo in Cl3MoO, bonded to O and 3 Cl, and to 2 O of the surface", "atoms_like_it_with_itself": 1, "bond_lengths_ang": {"O": [1.67], "Cl": [2.34, 2.47, 2.56], "surface O": [1.71, 2.25]}, "height_over_the_clean_face's_outermost_heavy_atom_ang": 1.1, "doubt": "Its energy was slow to settle, probably as electrons drifted into a level that the hole pulls down. So every functional's value may include some or all of that transfer, and a measured line may be split, or lie higher. The functionals differ by over 1 eV, which is far more than usual.", "binding_energy_eV": {"r²SCAN": 237.51, "HSE06": 238.29, "PBEsol": 236.97}, "shifts": [{"from": "free MoOCl4's Mo bonded to O and 4 Cl", "eV": {"r²SCAN": -2.57, "HSE06": -2.5, "PBEsol": -2.57}, "initial-state_part_in_r²SCAN_eV": -1.47, "final-state_part_in_r²SCAN_eV": -1.1}], "in_r²SCAN": {"bader_charge_without_and_with_the_hole_e": [2.53, 2.21], "species'_gain_of_bader_electrons_with_the_hole": 0.6, "correction_for_the_hole's_images_already_included_eV": 2.61}}, {"line": "Cl 2p3/2", "atom": "Cl2", "which_is": "Cl in Cl3MoO, bonded to Mo, and to Hf of the surface", "atoms_like_it_with_itself": 1, "bond_lengths_ang": {"Mo": [2.56], "surface Hf": [2.62]}, "height_over_the_clean_face's_outermost_heavy_atom_ang": 1.1, "binding_energy_eV": {"r²SCAN": 203.53, "HSE06": 203.57, "PBEsol": 203.57}, "shifts": [{"from": "free MoOCl4's Cl bonded to Mo", "eV": {"r²SCAN": -2.26, "HSE06": -2.27, "PBEsol": -2.24}, "initial-state_part_in_r²SCAN_eV": -1.41, "final-state_part_in_r²SCAN_eV": -0.85}], "in_r²SCAN": {"bader_charge_without_and_with_the_hole_e": [-0.62, 0.04], "species'_gain_of_bader_electrons_with_the_hole": 0.29, "correction_for_the_hole's_images_already_included_eV": 2.61}}, {"line": "Cl 2p3/2", "atom": "Cl3", "which_is": "Cl in Cl3MoO, bonded to Mo, and to Hf of the surface", "atoms_like_it_with_itself": 2, "bond_lengths_ang": {"Mo": [2.47], "surface Hf": [2.7]}, "height_over_the_clean_face's_outermost_heavy_atom_ang": 0.5, "binding_energy_eV": {"r²SCAN": 203.98, "HSE06": 204.03, "PBEsol": 203.98}, "shifts": [{"from": "free MoOCl4's Cl bonded to Mo", "eV": {"r²SCAN": -1.81, "HSE06": -1.81, "PBEsol": -1.83}, "initial-state_part_in_r²SCAN_eV": -0.89, "final-state_part_in_r²SCAN_eV": -0.92}], "in_r²SCAN": {"bader_charge_without_and_with_the_hole_e": [-0.61, 0.03], "species'_gain_of_bader_electrons_with_the_hole": 0.22, "range_of_the_like_atoms'_initial-state_shifts_from_this_one_eV": [0.0, 0.21], "correction_for_the_hole's_images_already_included_eV": 2.56}}, {"line": "O 1s", "atom": "O4", "which_is": "O in Cl3MoO, bonded to Mo", "atoms_like_it_with_itself": 1, "bond_lengths_ang": {"Mo": [1.67]}, "height_over_the_clean_face's_outermost_heavy_atom_ang": 2.8, "doubt": "Its energy was slow to settle, probably as electrons drifted into a level that the hole pulls down. So every functional's value may include some or all of that transfer, and a measured line may be split, or lie higher. ", "binding_energy_eV": {"r²SCAN": 536.11, "HSE06": 536.24, "PBEsol": 536.13}, "shifts": [{"from": "the substrate's own line", "eV": {"r²SCAN": 0.91, "HSE06": 1.04, "PBEsol": 0.78}, "initial-state_part_in_r²SCAN_eV": 1.28, "final-state_part_in_r²SCAN_eV": -0.37}, {"from": "free MoOCl4's O bonded to Mo", "eV": {"r²SCAN": -3.0, "HSE06": -2.99, "PBEsol": -2.98}, "initial-state_part_in_r²SCAN_eV": -1.87, "final-state_part_in_r²SCAN_eV": -1.13}], "in_r²SCAN": {"bader_charge_without_and_with_the_hole_e": [-0.72, -0.48], "species'_gain_of_bader_electrons_with_the_hole": 0.41, "correction_for_the_hole's_images_already_included_eV": 2.64}}, {"line": "Hf 4f7/2", "atom": "Hf5", "which_is": "surface Hf bonded to 6 O, and to Cl of the species", "atoms_like_it_with_itself": 3, "bond_lengths_ang": {"O": [2.01, 2.12, 2.13, 2.15, 2.16, 2.18], "species Cl": [2.7]}, "height_over_the_clean_face's_outermost_heavy_atom_ang": -2.0, "binding_energy_eV": {"r²SCAN": 21.56, "HSE06": 21.56, "PBEsol": 21.17}, "shifts": [{"from": "the substrate's own line", "eV": {"r²SCAN": 0.23, "HSE06": 0.26, "PBEsol": 0.2}, "initial-state_part_in_r²SCAN_eV": 0.23, "final-state_part_in_r²SCAN_eV": 0.0}], "in_r²SCAN": {"bader_charge_without_and_with_the_hole_e": [2.62, 2.75], "range_of_the_like_atoms'_initial-state_shifts_from_this_one_eV": [-0.04, 0.04], "correction_for_the_hole's_images_already_included_eV": 2.34}}, {"line": "O 1s", "atom": "O6", "which_is": "surface O bonded to 3 Hf, and to Mo of the species", "atoms_like_it_with_itself": 1, "bond_lengths_ang": {"Hf": [2.18, 2.29, 2.34], "species Mo": [2.25]}, "height_over_the_clean_face's_outermost_heavy_atom_ang": -1.1, "binding_energy_eV": {"r²SCAN": 535.23, "HSE06": 535.27, "PBEsol": 535.34}, "shifts": [{"from": "the substrate's own line", "eV": {"r²SCAN": 0.03, "HSE06": 0.07, "PBEsol": 0.0}, "initial-state_part_in_r²SCAN_eV": 0.13, "final-state_part_in_r²SCAN_eV": -0.1}], "in_r²SCAN": {"bader_charge_without_and_with_the_hole_e": [-1.36, -0.84], "correction_for_the_hole's_images_already_included_eV": 2.44}}, {"line": "O 1s", "atom": "O7", "which_is": "surface O bonded to Mo of the species", "atoms_like_it_with_itself": 1, "bond_lengths_ang": {"species Mo": [1.71]}, "hydrogen_bonds": ["accepted from O, 1.68 Å from the H"], "height_over_the_clean_face's_outermost_heavy_atom_ang": 0.7, "binding_energy_eV": {"r²SCAN": 536.01, "HSE06": 536.08, "PBEsol": 536.05}, "shifts": [{"from": "the substrate's own line", "eV": {"r²SCAN": 0.81, "HSE06": 0.88, "PBEsol": 0.7}, "initial-state_part_in_r²SCAN_eV": 1.21, "final-state_part_in_r²SCAN_eV": -0.4}], "in_r²SCAN": {"bader_charge_without_and_with_the_hole_e": [-0.85, -0.59], "correction_for_the_hole's_images_already_included_eV": 2.62}}], "agreement_of_the_functionals": {"shifts_whose_sign_they_agree_on": 7, "shifts_whose_sign_they_disagree_on": 0, "other_shifts_within_0.1_eV_of_zero_in_one_or_more": 1, "their_mean_span": "0.09 eV, or 6% of the shifts' mean size"}, "clean_face's_top_atoms'_binding_energies_in_r²SCAN_eV": ["O bonded to H and Hf, 0.0 Å deep: 535.96", "Hf bonded to 7 O, 1.9 Å deep: 21.28", "Hf bonded to 7 O, 2.2 Å deep: 21.59", "O bonded to H and 2 Hf, 0.6 Å deep: 536.22", "O bonded to 3 Hf, 1.3 Å deep: 534.75", "O bonded to 3 Hf, 1.2 Å deep: 535.15", "Hf bonded to 6 O, 1.9 Å deep: 21.52", "O bonded to 4 Hf, 2.8 Å deep: 535.51", "O bonded to 3 Hf, 2.0 Å deep: 534.75", "O bonded to 3 Hf, 1.7 Å deep: 535.11", "O bonded to 3 Hf, 3.2 Å deep: 535.19"], "structure": {"about": "In Å, with z along the outward normal. The atoms with lines are numbered, and the rest of the species and the slab's nearest atoms follow.", "cell_ang": [[11.87, 0.0, 0.0], [-4.945, 11.033, 0.0], [0.0, 0.0, 24.0]], "atoms": ["Mo1 0.00 0.00 0.00", "Cl2 1.34 2.18 -0.02", "Cl3 -1.69 1.69 -0.63", "O4 -0.05 0.16 1.67", "Hf5 -1.47 0.69 -3.13", "O6 0.44 0.25 -2.19", "O7 -1.23 -1.13 -0.37", "Cl 1.79 -1.50 -0.19", "H -2.51 -1.93 -1.11", "O -3.37 0.12 -2.80", "O -1.00 -1.30 -3.70", "O -0.17 2.21 -3.88", "O -2.60 2.52 -3.21", "O -1.82 0.63 -5.27", "Hf 1.06 -1.83 -2.94", "Hf 1.58 2.24 -2.62", "O -3.08 -2.42 -1.74", "H 3.85 2.02 -1.25", "O 3.38 1.37 -1.81", "O 2.47 1.19 -4.19", "O 3.07 -1.23 -2.93", "O 0.47 4.11 -2.31", "O -0.21 -3.38 -2.27", "O 3.92 -3.70 -1.13", "Hf -4.57 1.91 -3.03", "Hf -0.68 -1.22 -5.82", "Hf -1.30 4.08 -3.36", "Hf -0.53 2.18 -6.08", "O 2.15 -3.59 -3.02"]}, "run_times": ["the ground state of a slab in VASP, in PBEsol and then r²SCAN and then HSE06, with its answer to a field (130 atoms): 4,427 s on 16 vCPUs (AMD EPYC).", "a core hole of a slab in VASP, in PBEsol and then r²SCAN and then HSE06, 7 runs (130 atoms): 1,597 to 3,312 s each on 16 vCPUs (AMD EPYC, Intel Xeon)."]}